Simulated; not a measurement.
{"formula": "TiNb5Sb2", "space_group": "P-4m2", "property": "electric field gradients and quadrupole couplings", "method": {"name": "r²SCAN", "program": "dft", "known_error": "In our tests on 74 crystals, 83 quadrupole couplings of various elements lay typically 10% from the measured ones, and within 25% four times in five, though small ones can be far off."}, "notes": ["The gradients are for atoms at rest. Vzz is the tensor's principal value of largest size. A coupling is the size of eQVzz/h, for the isotope's tabulated quadrupole moment Q (Stone, IAEA, INDC(NDS)-0833, 2021). A site's number counts its element's sites in the structure's order.", "Spin–orbit coupling is left out, which can move the gradients at and beside Sb. In our tests it moved some heavy elements' by next to nothing, and Bi's in Bi₂Se₃ by over half."], "caution": "Some of these results are doubtful; see the notes after them.", "structure": {"cell": {"a": 5.278, "c": 5.249}, "sites": [["Ti", "1a", 0, 0, 0], ["Nb", "1d", 0, 0, 0.5], ["Nb", "4k", 0.2497, 0.5, 0.2543], ["Sb", "2g", 0, 0.5, 0.7569]], "relaxed_in": "r²SCAN", "starting_structure": "a calculated one from the Open Quantum Materials Database"}, "values": {"sites": {"Ti": {"Vzz_1e21_V_per_m2": -1.35, "asymmetry": 0.0, "isotope": "49Ti", "quadrupole_coupling_size_MHz": 8.07, "highest_NQR_line_MHz": 1.73}, "Nb1": {"Vzz_1e21_V_per_m2": 4.95, "asymmetry": 0.0, "isotope": "93Nb", "quadrupole_coupling_size_MHz": 38.3, "highest_NQR_line_MHz": 6.38}, "Nb2": {"Vzz_1e21_V_per_m2": 2.23, "asymmetry": 0.26, "isotope": "93Nb", "quadrupole_coupling_size_MHz": 17.2, "highest_NQR_line_MHz": 2.86}, "Sb": {"Vzz_1e21_V_per_m2": -1.12, "asymmetry": 0.2, "Vzz_axis": "along c", "isotope": "121Sb", "quadrupole_coupling_size_MHz": 14.7, "highest_NQR_line_MHz": 4.38}}}, "ground_state": {"method": "r²SCAN", "program": "dft", "energy_above_hull_meV_per_atom": 12, "magnetic_order": "none"}, "notes_on_the_results": {"notes": ["By Löwdin's projections, Sb's p orbital along the axis of Vzz holds 1.18 electrons, and the two across it 1.18 each on average. These counts move charge from anions to cations, so they compare only between sites with like neighbours, and to about 0.03 electron. In our tests an imbalance of under 0.2 electron followed the gradient poorly.", "At Ti, Nb1 and Nb2, a coarser mesh of k-points may change the gradient by up to a quarter, or by 0.04 × 10²¹ V/m² where it is small."]}, "run_times": {"this_property": ["r²SCAN single point with electric field gradients (8 atoms, 2,662 k-points): 25 s on 16 vCPUs (AMD EPYC).", "r²SCAN single point with electric field gradients (8 atoms, 1,296 k-points): 45 s on 4 vCPUs (AMD EPYC).", "r²SCAN single point (8 atoms, 588 k-points): 34 s on 4 vCPUs (AMD EPYC).", "Together these used 12 vCPU-minutes."]}}